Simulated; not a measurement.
{"molecule": "SnF2Cl2", "what": "The cross section and rate for the ionisation of dichlorodifluorotin by electrons, with its polarisability, in the gas", "formula": "Cl2F2Sn", "about": "Each species is calculated as one molecule in vacuum, in its lowest form found. Molecules are chosen to fill series, and some have never been made.", "series": ["The ions of MF2Cl2, in the gas", "The ions of SnCl2X2, in the gas", "The ions of SnF2X2, in the gas", "The ions of SnFₙCl2, in the gas", "The ions of SnF₄₋ₙClₙ, in the gas", "The ions of SnF2Clₙ, in the gas"], "method": {"structure": "The lowest form found of the neutral, a singlet, from starts that the learned potential OrbMol-v2 proposed. It was relaxed in ωB97X-D3(BJ), in PySCF.", "cross_section": "The binary-encounter-Bethe (BEB) model of Kim and Rudd (Phys. Rev. A 50, 3954), a formula with no fitted constant, on the binding and kinetic energies of Hartree–Fock orbitals from PySCF 2.15.1. Those are in def2-TZVP. The level with the largest share (94%) of the orbital that ωB97X-D3(BJ)'s ion lacks is moved to ωB97M-V's vertical ionisation energy, as is any that lies above that, and the others keep Hartree–Fock's energies, which are often too deep. The rates depend strongly on those levels, so they're rougher than the peak. It's the total over all the ions that a collision gives, but leaves out excitation followed by autoionisation. Orbitals of like energies are listed together. Atoms beyond Ne have that basis uncontracted, and SBKJC core potentials, after Huo and Kim (Chem. Phys. Lett. 319, 576). Ionisation from those cores is left out.", "on_G₀W₀'s_levels": "The same sum, on ωB97X-D3(BJ)'s orbitals in that basis, with their binding energies from PySCF's G₀W₀ (density-fitted, by analytic continuation), and with no level moved. Each estimates a band of the photoelectron spectrum, without spin–orbit coupling, though beyond about 20 eV a real band often breaks up into satellites. Levels that DFT puts deeper than 40 eV only keep DFT's energies, and are marked so. A level's make-up is Löwdin's, in the free atoms' orbitals.", "dipole_and_polarisability": "ωB97M-V without its VV10 term, in PySCF, with all electrons in x2c-TZVPPall and diffuse functions. The polarisability is the electronic part alone, from the dipole in small static fields."}, "checks_against_measurements": ["On 13 measured peak cross sections of main-group molecules (etchants, CO2 and halides of Si, Ga, Ge and Sn), BEB on Hartree–Fock's levels is off by a mean of 1.54 Å² (20.6%), and it misses the limits that were set beforehand (20% in values, 50% in their differences, and 85% of those with the right sign). Its mean signed error is -9.8%, and its largest is 3.71 Å². Its differences between related molecules are 38% off, and 10 of the 11 that are clearly not zero have the right sign. On those 13, BEB on G₀W₀'s levels is off by 22.7%, and misses the limits too. On 7 more (alcohols, oxides of nitrogen and C2H2), which are too few to judge, the two are off by 12.5% and 20.6%, or 16.1% and 19.5% with a rough value for SiMe4.", "The rates, and the cross sections away from the peak, aren't checked.", "On 240 measured photoelectron bands up to 20 eV, of 50 small closed-shell molecules with no metal (matched in order), G₀W₀ is off by a mean of 0.24 eV (1.6%) and at most 1.0 eV, which passes the limit of 3% that was set beforehand. On 58 measured first bands of closed shells, many with heavy atoms, G₀W₀ is off by a mean of 0.15 eV (1.3%) and at most 0.5 eV, which passes the limit of 3% that was set beforehand. Radicals' aren't checked.", "On 16 measured polarisabilities (of hydrides, halides, three metallocenes and OsO4), ωB97M-V is off by a mean of 0.31 Å³ (3.6%), which passes the limit of 6% that was set beforehand, as do its trends. It had no case like this one, so this counts as unchecked."], "vertical_ionisation_energy_eV": {"ωB97M-V": 12.74, "PBE0-D3(BJ)": 12.35, "r²SCAN-D4": 12.11, "B2GP-PLYP-D3(BJ)": 12.63, "CCSD(T)": 12.79}, "Hartree–Fock_orbitals_[binding_eV,kinetic_eV,electrons]": [[13.7, 23.8, 2, "moved to the ionisation energy"], [14.0, 24.1, 6], [15.0, 28.5, 2], [16.3, 41.8, 2], [17.5, 83.6, 4], [18.1, 74.2, 6], [20.4, 53.3, 2], [30.7, 14.3, 4], [42.5, 104.0, 4], [715.4, 1013.5, 4]], "BEB_cross_section_Å²": {"15 eV": 0.391, "20 eV": 2.35, "30 eV": 5.74, "50 eV": 8.89, "70 eV": 9.84, "100 eV": 9.9, "200 eV": 8.23, "500 eV": 5.02, "1000 eV": 3.09}, "its_peak": {"eV": 86, "Å²": 9.98}, "BEB_rate_coefficient_for_Maxwellian_electrons_m³_per_s": {"kT = 2 eV": {"value": 6.3e-17, "with_the_methods'_highest_and_lowest_ionisation_energies": [6.2e-17, 7.4e-17]}, "kT = 3 eV": {"value": 8.5e-16, "with_the_methods'_highest_and_lowest_ionisation_energies": [8.4e-16, 9.3e-16]}, "kT = 5 eV": {"value": 8.1e-15, "with_the_methods'_highest_and_lowest_ionisation_energies": [8e-15, 8.5e-15]}, "kT = 10 eV": {"value": 5.4e-14, "with_the_methods'_highest_and_lowest_ionisation_energies": [5.4e-14, 5.6e-14]}}, "on_G₀W₀'s_levels": {"G₀W₀_levels_[binding_eV,kinetic_eV,electrons,make-up]": [[13.1, 24.4, 4, "98% Cl 3p"], [13.3, 26.6, 4, "91% Cl 3p"], [14.2, 46.7, 2, "61% Cl 3p, 36% F 2p"], [15.0, 68.5, 2, "74% F 2p, 23% Cl 3p"], [15.2, 84.2, 4, "98% F 2p"], [16.0, 56.0, 4, "59% F 2p, 26% Cl 3p"], [16.3, 73.6, 2, "85% F 2p"], [18.7, 43.7, 2, "42% F 2p, 24% Sn 5s"], [26.3, 14.5, 4, "86% Cl 3s"], [36.4, 104.4, 4, "90% F 2s"], [673.7, 1012.9, 4, "100% F 1s", "DFT's"]], "BEB_cross_section_Å²": {"15 eV": 0.588, "20 eV": 3.03, "30 eV": 6.78, "50 eV": 10.2, "70 eV": 11.2, "100 eV": 11.2, "200 eV": 9.21, "500 eV": 5.58, "1000 eV": 3.43}, "its_peak": {"eV": 83, "Å²": 11.3}, "BEB_rate_coefficient_for_Maxwellian_electrons_m³_per_s": {"kT = 2 eV": 8.6e-17, "kT = 3 eV": 1.1e-15, "kT = 5 eV": 1e-14, "kT = 10 eV": 6.5e-14}, "agreement": "Its first level, at 12.99 eV, is 2% above ωB97M-V's vertical ionisation energy without its spin–orbit shift. Its peak is 13% above that on Hartree–Fock's levels, and its rate at kT = 3 eV is 31% above theirs."}, "in_ωB97M-V": {"dipole_moment_D": 1.54, "mean_polarisability_Å³": 9.27}, "atoms_in_ωB97X-D3(BJ)_Å": "Sn 0.000 0.000 0.000; F 1.413 -0.981 -0.779; F 0.627 1.776 0.133; Cl -0.409 -0.796 2.077; Cl -1.797 -0.059 -1.372", "run_times": ["ωB97X-D3(BJ) relaxations of a neutral species, with its vibrations, and its single points in four functionals and with spin–orbit coupling, and its ions at that structure, its Hartree–Fock orbitals and its dipole in small fields, in PySCF (5 atoms): 595 s on 4 vCPUs (AMD EPYC).", "ωB97X-D3(BJ) single points of a neutral and its cation, with the neutral's Hartree–Fock orbitals and G0W0 levels, in PySCF (5 atoms): 74 s on 4 vCPUs (Intel Xeon)."]}